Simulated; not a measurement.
{"formula": "NaBiCu2F8", "space_group": "I422", "property": "refractive index and optical absorption", "method": {"name": "r²SCAN by independent particles, moved to HSE06's gap, without excitons, local fields, phonons or spin–orbit coupling", "program": "dft", "known_error": "We have no test on magnets, and in our tests on 54 other crystals with direct gaps over 1.2 eV, it missed the refractive index measured below the gap by 3% on average."}, "notes": ["Spin–orbit coupling, which is left out, narrows the band gap by an estimated 0.07 eV, and may move the onsets by as much.", "The onsets share the error of HSE06's gap. In our tests on 44 magnetic insulators of 3d metals, HSE06 missed the measured gap, mostly an edge of absorption, by 0.7 eV on average, and was usually too wide.", "The remaining notes are on the crystal's structure and ground state.", "r²SCAN can choose the wrong magnetic order, or give one to a crystal that really has none."], "caution": "Some of these results are doubtful; see the notes after them.", "values": {"refractive_index_at_long_wavelengths": 1.59, "electronic_permittivity": 2.53, "refractive_index_at_589_nm": 1.61, "refractive_index_at_589_nm_by_polarisation": {"across c": 1.59, "along c": 1.63}, "birefringence_at_long_wavelengths": 0.033, "birefringence_at_589_nm": 0.037, "abbe_number": 53, "onset_of_direct_absorption_at_1_per_μm_eV": 5.06, "onset_above_band_gap_eV": 0.19, "onset_of_direct_absorption_at_10_per_μm_eV": 5.15, "direct_absorption_at_589_nm_per_μm": 0, "efficiency_of_an_ideal_solar_cell_0.5_μm_thick_by_direct_absorption_percent": 0.0}, "structure": {"cell": {"a": 5.432, "c": 10.415}, "sites": [["Na", "2a", 0, 0, 0], ["Bi", "2b", 0, 0, 0.5], ["Cu", "4d", 0, 0.5, 0.25], ["F", "16k", 0.1737, 0.3185, 0.6239]], "relaxed_in": "r²SCAN", "starting_structure": "a calculated one, made by putting other elements into a structure from the Materials Project or the Crystallography Open Database and relaxing it with the learned potential PET-OMat"}, "ground_state": {"method": "r²SCAN", "program": "dft", "energy_above_hull_meV_per_atom": 0, "magnetic_order": "antiferromagnetic"}, "notes_on_the_results": {"notes": ["Every transition is moved up by 2.70 eV, which makes the least direct gap 4.99 eV, as in HSE06. The band gap in HSE06 is 4.86 eV, and without phonons nothing is absorbed between the two.", "The transition across r²SCAN's least direct gap is forbidden or nearly so: its Kane energy 2|p|²/m is under 0.01 eV. No transition at that point up to 3.0 eV higher has a mean Kane energy of 1 eV.", "The polarisations' onsets lie close together: their spread, from where one reaches 1 per μm to where all do, is 0.01 eV.", "Up to 12 eV, the mean ε₂, smoothed by 0.1 eV, has 7 peaks, of which the lowest in energy and the most prominent are 0.72 at 5.2 eV, 0.40 at 6.0 eV, 2.5 at 9.7 eV and 2.5 at 11.2 eV.", "The shift exceeds the gap that it corrects, so the strength of the absorption near the edge is uncertain. Where that absorption is strong, the index is uncertain too, even at long wavelengths. In a magnet one shift for all transitions is crude, and those within an ion's own shell, which colour many such crystals, are missing. If p, d or f levels of Bi form a band edge, spin–orbit coupling mixes them, which can brighten a weak or forbidden transition, though not one that parity forbids.", "The remaining notes are on the crystal's structure and ground state.", "Without a U, the gap in r²SCAN of a compound with moments on an open d shell can be several times too narrow."]}, "run_times": {"this_property": ["HSE06 single point (24 atoms, 32 k-points, spin-polarised): 42 s on 16 vCPUs (AMD EPYC).", "r²SCAN single point with independent-particle optics (24 atoms, 128 k-points, 186 bands, k·p interpolation between the k-points, spin-polarised): 61 s on 16 vCPUs (AMD EPYC).", "r²SCAN single point with independent-particle optics (24 atoms, 128 k-points, 1 k-point for the optics, 34 empty bands, spin-polarised): 25 s on 16 vCPUs (AMD EPYC).", "Together these used 34 vCPU-minutes."]}}